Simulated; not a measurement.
{"material": "ReSi on AlGaN₂(000-1)", "family": "contacts to nitride semiconductors", "design": {"semiconductor": "AlGaN2", "face": "(000-1)", "contact": "ReSi"}, "name": "ReSi on AlGaN₂(000-1)", "semiconductor": "AlGaN2", "semiconductor_face": "(000-1)", "contact": "ReSi", "contact_structure": "relaxed from COD 4124670", "contact_space_group": "P2_13", "spin": "none, so any magnetic order is left out", "terminating_element": null, "segregated_element": null, "method": "Periodic cells of alternating semiconductor and contact, each with two interfaces and its own orientation of the contact, which takes the strain. The learned potential PET-MAD chose each cell's endings and arrangement. Our DFT code then relaxed all but the semiconductor's middle in r²SCAN (PAW, 480 eV). A barrier joins r²SCAN's Fermi level to the bulk's HSE06 band edges through the electrostatic potential in that middle, with spin–orbit coupling in the valence edge. It is the named face's, and the interface energy is the mean of that face's and the opposite one's. The interface energy is against the bulk semiconductor and the strained contact, whose strain energy is the learned potential's, at the chemical potentials given, which are in the middle of any range that is left free, and against the pure element for any added atoms. That with no reservoir has each cell at the potentials that favour it least, of those that the two crystals allow with the difference between the two mixed elements held as given. A relaxation has settled once its forces are under 0.12 eV/Å and the next step promises under 0.03 eV, or once they are under 0.35 eV/Å and two steps have gained under 0.03 eV.", "check_against_measurements": {"summary": "This method failed its comparison with measurements on such contacts. Against published electron barriers of 13 contacts on GaN and AlN, it was 1.16 eV off (root mean square), though studies of n-type and p-type layers differ by more than that among themselves. Within one study, the difference between two contacts was 1.00 eV off, which is worse than the 0.42 eV of predicting none. AlGaN₂, BN, most compounds and interface energies are unchecked. That comparison came before the search was made to favour stoichiometric faces, and a rerun of most of its cases was still worse than predicting none. The calculated gaps of GaN and AlN are 3.15 and 5.61 eV, against a measured 3.43 (Liu et al., MRS Proceedings) and 6.02 (Physical Review B 82, 075208, 2010). So these values are this method's, and aren't known to be a real contact's.", "properties": {}}, "notes": ["with one cell, the barrier is that of the arrangement found, and another search could give a different one", "across this face the ordered alloy is a stack of pure planes, and each face is tried with only three of its four endings, so which parent compound's layer the contact meets, and a surplus of up to a plane, needn't be a preference", "on this polar face the barrier is rough, as the potential's slope in the semiconductor's middle is followed in a straight line to the face", "every interface is clean and at 0 K; the search lets the outer 3 to 4 Å of each crystal mix, which for a reactive metal can take up most or all of the contact, as that may be only 11 Å thick", "the search is short and can miss the lowest arrangement, and the barriers have no image lowering or band bending", "the k-mesh is shifted to leave out the zone's centre, so states at a band's very edge aren't sampled; a negative barrier means that the Fermi level lies in the band, and its size is rough", "VASP supplied the band edges' small steps from the k-mesh to the true extrema, and the spin–orbit shift", "the two mixed elements' chemical potentials differ as the energies of formation of AlN and GaN do, or as nearly as the contact allows", "in choosing the cells, any more or less N than a stoichiometric face has was priced at whichever end of the semiconductor's range of chemical potentials favours it least", "AlGaN₂ is an ordered crystal, which stands for the alloy with equal parts", "the search could add or remove outer atoms, so the element that meets the contact needn't be the one that usually ends this face"], "electron_barrier_eV": 0.32, "hole_barrier_eV": 3.86, "hse06_band_gap_eV": 4.18, "interface_energy_J_per_m2": 1.14, "interface_energy_with_no_reservoir_J_per_m2": 1.85, "values_are": "means over the cells", "cells_without_a_result": 0, "barrier_standard_error_eV": 0.27, "barrier_standard_error_is": "from the 0.27 eV by which such a contact's cells usually scatter", "chemical_potentials_against_the_elements_eV": {"Al": -2.6, "Ga": -0.65, "N": -0.65, "Re": -0.29, "Si": -0.29}, "cells": [{"contact_face": "(111)", "contact_strains_percent": [-6.7, -6.7], "area_angstrom2": 34.3, "formula": "Al16Ga16N34Re15Si21", "electron_barrier_eV": 0.32, "hole_barrier_eV": 3.86, "interface_energy_J_per_m2": 1.14, "rough_electron_barrier_at_the_opposite_face_eV": 2.1, "k_mesh": [6, 6, 1], "largest_force_eV_per_angstrom": 0.091, "relaxation_settled": true, "thickest_mixed_layer_angstrom": 0.0, "contact_atoms": 36, "contact_atoms_over_3.6_angstrom_from_the_semiconductors": 21, "structure_from_the_learned_potential": {"lattice_angstrom": [[6.291, 0.0, 0.0], [3.145, 5.448, 0.0], [-4.508, -1.948, 35.028]], "species": ["Si", "Si", "Si", "Re", "Re", "Re", "Si", "Si", "Si", "Si", "Si", "N", "N", "Ga", "Ga", "Ga", "Ga", "N", "N", "N", "N", "Al", "Al", "Al", "Al", "N", "N", "N", "N", "Ga", "Ga", "Ga", "Ga", "N", "N", "N", "N", "Al", "Al", "Al", "Al", "N", "N", "N", "N", "Ga", "Ga", "Ga", "Ga", "N", "N", "N", "N", "Al", "Al", "Al", "Al", "N", "N", "N", "N", "Ga", "Ga", "Ga", "Ga", "N", "N", "N", "N", "Al", "Al", "Al", "Al", "N", "N", "N", "N", "Si", "Si", "Si", "Si", "Re", "Re", "Re", "Si", "Re", "Si", "Si", "Si", "Re", "Re", "Re", "Si", "Re", "Si", "Si", "Si", "Re", "Re", "Re", "Si", "Re"], "cartesian_positions_angstrom": [[5.402, 3.205, -13.57], [5.055, 0.495, -13.507], [2.994, 2.191, -13.514], [6.981, 1.577, -12.954], [2.941, -0.023, -12.701], [3.583, 4.323, -12.597], [7.521, 3.634, -11.847], [6.447, 0.868, -10.743], [3.395, 1.178, -10.667], [5.242, 4.457, -10.488], [3.04, 3.419, -10.366], [4.95, 0.9, -9.852], [1.678, 0.656, -9.751], [4.779, 0.91, -7.924], [3.118, 3.636, -7.941], [1.59, 0.887, -7.84], [6.246, 3.653, -8.022], [1.52, 2.73, -7.315], [4.706, 2.73, -7.292], [3.197, -0.003, -7.287], [6.305, -0.019, -7.236], [0.003, -0.007, -5.354], [7.848, 2.729, -5.386], [6.31, 5.444, -5.378], [4.717, 2.727, -5.382], [4.724, 0.912, -4.811], [6.284, 3.633, -4.814], [1.582, 0.909, -4.826], [3.137, 3.621, -4.817], [4.718, 0.908, -2.846], [6.291, 3.632, -2.846], [1.573, 0.908, -2.846], [3.145, 3.632, -2.846], [0.0, 0.0, -2.178], [7.864, 2.724, -2.178], [6.291, 5.448, -2.178], [4.718, 2.724, -2.178], [0.0, 0.0, -0.286], [7.864, 2.724, -0.286], [6.291, 5.448, -0.286], [4.718, 2.724, -0.286], [4.718, 0.908, 0.286], [6.291, 3.632, 0.286], [1.573, 0.908, 0.286], [3.145, 3.632, 0.286], [4.718, 0.908, 2.252], [6.291, 3.632, 2.252], [1.573, 0.908, 2.252], [3.145, 3.632, 2.252], [0.0, 0.0, 2.919], [7.864, 2.724, 2.919], [6.291, 5.448, 2.919], [4.718, 2.724, 2.919], [0.002, 0.001, 4.791], [7.865, 2.73, 4.8], [6.287, 5.446, 4.8], [4.725, 2.722, 4.8], [4.718, 0.899, 5.394], [6.291, 3.632, 5.41], [1.566, 0.913, 5.395], [3.154, 3.636, 5.394], [4.711, 0.882, 7.329], [1.553, 0.93, 7.329], [3.174, 3.641, 7.329], [6.291, 3.633, 7.36], [4.719, 2.682, 8.027], [1.61, 2.748, 8.027], [3.108, 0.022, 8.027], [6.291, 0.001, 8.079], [4.732, 2.613, 9.88], [1.667, 2.792, 9.881], [3.044, 0.048, 9.88], [6.293, 0.003, 9.959], [6.292, 3.633, 10.277], [1.486, 1.054, 10.589], [3.318, 3.639, 10.589], [4.639, 0.759, 10.589], [6.288, 3.639, 11.978], [1.287, 1.38, 12.457], [4.459, 0.43, 12.458], [3.693, 3.654, 12.459], [7.941, 3.642, 13.648], [5.461, 5.069, 13.653], [5.469, 2.204, 13.652], [3.148, 1.825, 14.401], [0.004, 0.004, 14.59], [7.243, 4.897, 15.621], [4.726, 3.834, 15.625], [6.901, 2.178, 15.624], [2.459, 3.264, 16.498], [4.732, 1.688, 16.506], [2.234, 0.507, 16.508], [6.282, 0.009, 17.348], [6.291, 3.634, 17.806], [4.104, 3.069, 18.466], [1.601, 2.026, 18.484], [3.748, 0.367, 18.475], [5.572, 1.427, 19.444], [4.723, 5.36, 19.404], [8.584, 4.134, 19.413], [6.327, 3.594, 20.279], [3.166, 1.839, 20.566]]}, "structure_relaxed_in_r2scan": {"lattice_angstrom": [[6.291, 0.0, 0.0], [3.145, 5.448, 0.0], [-4.486, -1.934, 35.09]], "species": ["Si", "Si", "Si", "Re", "Re", "Re", "Si", "Si", "Si", "Si", "Si", "N", "N", "Ga", "Ga", "Ga", "Ga", "N", "N", "N", "N", "Al", "Al", "Al", "Al", "N", "N", "N", "N", "Ga", "Ga", "Ga", "Ga", "N", "N", "N", "N", "Al", "Al", "Al", "Al", "N", "N", "N", "N", "Ga", "Ga", "Ga", "Ga", "N", "N", "N", "N", "Al", "Al", "Al", "Al", "N", "N", "N", "N", "Ga", "Ga", "Ga", "Ga", "N", "N", "N", "N", "Al", "Al", "Al", "Al", "N", "N", "N", "N", "Si", "Si", "Si", "Si", "Re", "Re", "Re", "Si", "Re", "Si", "Si", "Si", "Re", "Re", "Re", "Si", "Re", "Si", "Si", "Si", "Re", "Re", "Re", "Si", "Re"], "cartesian_positions_angstrom": [[5.351, 3.185, -13.57], [5.04, 0.494, -13.512], [3.008, 2.197, -13.489], [6.975, 1.611, -12.986], [2.923, -0.037, -12.706], [3.541, 4.338, -12.6], [7.5, 3.63, -11.857], [6.483, 0.83, -10.778], [3.421, 1.18, -10.67], [5.254, 4.427, -10.467], [3.054, 3.399, -10.366], [4.979, 0.891, -9.865], [1.701, 0.622, -9.754], [4.788, 0.913, -7.931], [3.116, 3.639, -7.956], [1.596, 0.884, -7.848], [6.238, 3.654, -8.061], [1.516, 2.73, -7.31], [4.704, 2.733, -7.279], [3.204, -0.001, -7.275], [6.31, -0.018, -7.226], [0.003, -0.008, -5.358], [7.845, 2.731, -5.401], [6.311, 5.442, -5.386], [4.716, 2.729, -5.391], [4.725, 0.913, -4.795], [6.285, 3.634, -4.797], [1.583, 0.909, -4.81], [3.135, 3.623, -4.801], [4.718, 0.908, -2.846], [6.291, 3.632, -2.846], [1.573, 0.908, -2.846], [3.145, 3.632, -2.846], [0.0, 0.0, -2.178], [7.864, 2.724, -2.178], [6.291, 5.448, -2.178], [4.718, 2.724, -2.178], [0.0, 0.0, -0.286], [7.864, 2.724, -0.286], [6.291, 5.448, -0.286], [4.718, 2.724, -0.286], [4.718, 0.908, 0.286], [6.291, 3.632, 0.286], [1.573, 0.908, 0.286], [3.145, 3.632, 0.286], [4.718, 0.908, 2.252], [6.291, 3.632, 2.252], [1.573, 0.908, 2.252], [3.145, 3.632, 2.252], [0.0, 0.0, 2.919], [7.864, 2.724, 2.919], [6.291, 5.448, 2.919], [4.718, 2.724, 2.919], [0.0, 0.001, 4.798], [7.864, 2.731, 4.806], [6.285, 5.446, 4.806], [4.724, 2.721, 4.806], [4.717, 0.899, 5.387], [6.291, 3.633, 5.406], [1.566, 0.915, 5.387], [3.155, 3.636, 5.387], [4.707, 0.879, 7.334], [1.553, 0.935, 7.334], [3.178, 3.638, 7.334], [6.291, 3.634, 7.37], [4.722, 2.679, 8.011], [1.612, 2.752, 8.011], [3.104, 0.022, 8.011], [6.292, 0.002, 8.045], [4.737, 2.611, 9.892], [1.665, 2.8, 9.892], [3.037, 0.044, 9.892], [6.292, 0.002, 9.941], [6.292, 3.634, 10.258], [1.484, 1.047, 10.549], [3.31, 3.644, 10.549], [4.645, 0.764, 10.549], [6.292, 3.634, 11.979], [1.266, 1.387, 12.429], [4.462, 0.406, 12.428], [3.711, 3.664, 12.428], [7.957, 3.642, 13.614], [5.451, 5.07, 13.614], [5.465, 2.19, 13.614], [3.147, 1.817, 14.384], [0.002, 0.004, 14.637], [7.224, 4.866, 15.644], [4.756, 3.822, 15.645], [6.894, 2.212, 15.645], [2.496, 3.269, 16.485], [4.731, 1.65, 16.482], [2.211, 0.528, 16.478], [6.29, 0.004, 17.409], [6.297, 3.635, 17.86], [4.097, 3.038, 18.446], [1.616, 2.014, 18.458], [3.745, 0.385, 18.45], [5.564, 1.394, 19.472], [4.729, 5.365, 19.431], [8.605, 4.117, 19.446], [6.316, 3.582, 20.35], [3.158, 1.83, 20.564]]}}], "notes_on_the_results": {"notes": ["the search could add or remove atoms at the chemical potentials given, as if from a reservoir, and the interface energy includes what that gained; had the two crystals been their only source, with pure elements left over or the alloy's proportions shifted, the same cells would give 1.85 J/m², or less if those elements reacted in turn"]}, "run_times": ["structure search with the learned potential PET-MAD, 2 runs (102 to 105 atoms): 497 to 632 s each on 16 vCPUs (AMD EPYC).", "r²SCAN relaxation in our DFT code (102 atoms): 238 s on 16 vCPUs (AMD EPYC).", "r²SCAN single point in our DFT code (102 atoms): 361 s on 16 vCPUs (AMD EPYC)."]}